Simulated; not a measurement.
{"film": "amorphous TeO₂", "guest": "Ca", "charge": "+2", "method": "Plane-wave PAW DFT in our DFT code, at Γ, in fixed periodic cells with one added atom of the guest. Many starts were proposed by a learned potential, and r²SCAN found every structure here, with a cutoff of 330 eV, coarse grids and a held total spin. Energies are single points at those structures, with a free spin and the program's search for lower electronic states, in r²SCAN, r²SCAN+rVV10 and PBEsol at 570 eV, and in HSE06 and DD-PBE0 at 510 eV. (The cutoffs are smooth, and the program's warnings quote their upper ends, 10% higher.) Another method may prefer another site, spin or path than r²SCAN's. DD-PBE0 is PBE0 with 1/ε∞ of exact exchange, here 0.22. A full shell with a wide gap was tested for a magnetic state only in r²SCAN. There is no spin–orbit coupling, and no thermal or zero-point term. A cell's highest filled and lowest empty Kohn–Sham levels are given where they lie at the guest, shifted for its images, which can put them outside the gap.", "cells": "The film is modelled by 6 periodic cells, with no surface, which were chosen from 8 for a low energy and a wide gap. First the learned potential PET-MAD-S 1.6 quenched them from the melt at a median rate of about 50 K/ps, with springs to keep hot anions from pairing. r²SCAN, in an earlier build of our DFT code, then aged each by keeping whichever of over 100 local disturbances lowered it, and r²SCAN+rVV10 relaxed it to zero stress. This record uses 2 of them.", "check_against_measurements": "This film and charge haven't been checked. In the method's main check, which it missed, singly charged ions' barriers in SiO₂ and As₂Se₃ were about a quarter too low. Six looser comparisons were from 56% too low to 31% too high, and four disputed or doubtful measurements were missed by factors of 2 to 9.", "known_errors": "Cells' barriers scatter by a median 21% of their mean. A missed chain leaves a barrier too high, and a missed site too low. Searched twice as hard from another seed, 11 barriers under 2.8 eV moved by a mean of 7% (37% at worst). Higher ones are usually too high: 11 moved by a mean of 12% (39% at worst), mostly downwards. The RPA, at r²SCAN's structures, differed from 113 full shells' barriers by a mean of 4%, and VASP's r²SCAN from 14 barriers by 1%. In cells four times as large, 9 barriers at charge +1 moved by a mean of 1.4%, and 3 other saddles weren't found again. Real films have rarer and deeper traps, and other defects, than a few small cells do.", "film_alone": {"atoms_in_a_cell": {"O": 68, "Te": 34}, "density_g_per_cm3": 5.61, "r²SCAN_permittivity_at_Γ_as_a_median_of_three_cells": {"static": 24.56, "optical": 4.49}, "gap_at_Γ_eV": {"r²SCAN": 3.12, "r²SCAN+rVV10": 3.09, "PBEsol": 2.74, "HSE06": 3.91, "DD-PBE0": 4.42}}, "definitions": "A cell's barrier is the highest top on the lowest chain of hops found that takes the guest from its lowest site to a site at least 10 Å away, and counts from the lowest site. The search, in r²SCAN, pulled the guest from the low sites in many directions, ran elastic bands between some of them, converged the saddles that mattered, and relaxed to both sides of each. The other methods were run only at the first site and r²SCAN's one or two highest tops, so they can miss their own highest. It's that atom's own barrier, with no field and no other defect. The charge is the whole cell's, and the barrier has no correction for its images. The film's strain energy is that of its atoms as they stand, with the guest taken away, over the untouched film. Its lasting change compares the last site with the first, each emptied and relaxed. Two of the film's atoms count as bonded up to 0.33 Å over their covalent radii's sum, unless both are Si, Ge, B or P and they share two or more N, O or C neighbours. A bond is listed as broken or made only if their distance also changes by over 0.5 Å, and a metal's contacts with metals, Si or Ge aren't listed.", "this_charge's_mean_energy_over_the_stablest_at_mid-gap_eV": {"r²SCAN": 0.0, "HSE06": 0.0}, "mean_barrier_eV": {"r²SCAN": 2.03, "r²SCAN+rVV10": 2.03, "PBEsol": 2.1, "HSE06": 2.07, "DD-PBE0": 2.09}, "methods_spread_percent_of_r²SCAN's": 3, "methods_agree_on_the_cells'_order": true, "rates": {"about": "log₁₀ of the rate a second of such a move, from each method's mean barrier, with an assumed prefactor of 10¹³ a second, no field, and the film and the charge unchanged. An error of 0.2 eV is 1.5 powers of ten at 400 °C.", "100 °C": {"r²SCAN": -14.4, "r²SCAN+rVV10": -14.4, "PBEsol": -15.4, "HSE06": -15.0, "DD-PBE0": -15.2, "r²SCAN's_slowest_and_fastest_cells": [-16.9, -11.9]}, "400 °C": {"r²SCAN": -2.2, "r²SCAN+rVV10": -2.2, "PBEsol": -2.7, "HSE06": -2.5, "DD-PBE0": -2.6, "r²SCAN's_slowest_and_fastest_cells": [-3.6, -0.8]}}, "by_cell": {"cell 1": {"search": "181 pulls and 8 bands met 90 sites and 16 converged saddles, in 8,775 force calls, of which the last 3,867 gained little or nothing.", "barrier_eV": {"r²SCAN": 2.22, "r²SCAN+rVV10": 2.23, "PBEsol": 2.12, "HSE06": 2.15, "DD-PBE0": 2.18}, "r²SCAN": {"lowest_site": {"film's_bonds_changed": {"broken": {"Te–O": 2}, "made": {"Te–O": 1}}, "neighbours_Å": "O 2.28, O 2.36, O 2.36, O 2.42, O 2.56, O 2.58, O 2.66", "guest's_Bader_charge_e": 1.65, "cell's_moment_μB": 0, "film's_strain_energy_eV": 2.31, "atoms_within_3.6_Å_of_the_guest_xyz": "O -0.39 2.06 -0.90; O 2.03 -0.02 -1.19; O -0.78 -2.01 0.95; O -2.42 -0.03 -0.02; O -0.10 -1.48 -2.08; O 1.75 -1.26 1.42; O -0.16 0.13 2.65; Te 0.59 -1.58 2.83; Te -2.67 -1.94 0.83; O 2.40 2.33 0.90; Te 0.38 -3.22 -1.25; O -1.51 0.38 -3.12; O 0.74 1.35 -3.24"}, "highest_top": {"distance_from_the_lowest_site_Å": 3.1, "film's_bonds_changed_since_then": {"broken": {"Te–O": 1}, "made": {"Te–O": 1}}, "neighbours_Å": "O 2.23, O 2.24, O 2.32, O 2.46, O 2.88, O 2.90, Te 3.04", "guest's_Bader_charge_e": 1.63, "cell's_moment_μB": 0, "film's_strain_energy_eV": 3.36, "atoms_within_3.6_Å_of_the_guest_xyz": "O 1.76 -1.02 -0.90; O -0.52 -1.98 0.90; O -0.59 0.27 2.23; O 1.98 0.14 1.45; O 1.70 2.18 -0.82; O -1.11 -0.05 -2.68; Te -1.66 1.93 -1.66; Te 2.39 -1.93 0.60; O -3.06 0.70 -1.08; Te 1.27 0.75 3.10; O 0.83 2.41 2.34; Te -2.16 -0.69 2.70"}, "hops": [{"top_eV": 0.41, "top_is": "the highest point of a pull or a band, as no saddle converged", "neighbours_at_the_top_Å": "O 2.24, O 2.27, O 2.37, O 2.39, O 2.50, O 2.69, O 3.01", "next_site_eV": 0.03, "neighbours_there_Å": "O 2.27, O 2.40, O 2.41, O 2.47, O 2.47, O 2.59, O 2.66", "guest_moves_Å": 0.5, "film's_largest_move_Å": 0.6}, {"top_eV": 2.22, "neighbours_at_the_top_Å": "O 2.23, O 2.24, O 2.32, O 2.46, O 2.88, O 2.90, Te 3.04", "next_site_eV": 1.06, "neighbours_there_Å": "O 2.23, O 2.35, O 2.49, O 2.50, O 2.50, O 2.53, O 2.79", "guest_moves_Å": 5.2, "film's_largest_move_Å": 1.1, "lesser_sites_passed": 1}, {"top_eV": 1.42, "neighbours_at_the_top_Å": "O 2.21, O 2.43, O 2.46, O 2.51, O 2.53, O 2.54, O 2.77", "next_site_eV": 0.98, "neighbours_there_Å": "O 2.23, O 2.34, O 2.45, O 2.48, O 2.52, O 2.56, O 2.87", "guest_moves_Å": 0.1, "film's_largest_move_Å": 1.2}, {"top_eV": 1.38, "top_is": "the highest point of a pull or a band, as no saddle converged", "neighbours_at_the_top_Å": "O 2.27, O 2.31, O 2.43, O 2.46, O 2.50, O 2.71, O 3.00", "next_site_eV": 0.16, "neighbours_there_Å": "O 2.26, O 2.33, O 2.43, O 2.47, O 2.50, O 2.61, O 2.94", "guest_moves_Å": 0.1, "film's_largest_move_Å": 1.2}, {"top_eV": 1.8, "neighbours_at_the_top_Å": "O 2.19, O 2.24, O 2.30, O 2.42, O 2.73, Te 3.12", "next_site_eV": 1.46, "neighbours_there_Å": "O 2.27, O 2.28, O 2.28, O 2.41, O 2.58, O 2.87, Te 3.23", "guest_moves_Å": 4.0, "film's_largest_move_Å": 1.6, "lesser_sites_passed": 2}, {"top_eV": 1.65, "neighbours_at_the_top_Å": "O 2.21, O 2.40, O 2.46, O 2.48, O 2.58, O 2.69", "next_site_eV": 1.64, "neighbours_there_Å": "O 2.21, O 2.41, O 2.43, O 2.51, O 2.52, O 2.71", "guest_moves_Å": 1.1, "film's_largest_move_Å": 1.1}], "film's_bonds_changed_at_the_end": {"broken": {"Te–O": 6}, "made": {"Te–O": 5, "Te–Te": 1}}, "lasting_change_in_the_film_eV": -0.29}}, "cell 2": {"search": "277 pulls and 15 bands met 93 sites and 20 converged saddles, in 9,981 force calls, of which the last 3,819 gained little or nothing.", "barrier_eV": {"r²SCAN": 1.84, "r²SCAN+rVV10": 1.83, "PBEsol": 2.08, "HSE06": 2.0, "DD-PBE0": 2.0}, "r²SCAN": {"lowest_site": {"film's_bonds_changed": {"broken": {"Te–O": 6}, "made": {"Te–O": 4}}, "neighbours_Å": "O 2.28, O 2.31, O 2.38, O 2.38, O 2.41, O 2.42, O 2.92", "guest's_Bader_charge_e": 1.63, "cell's_moment_μB": 0, "film's_strain_energy_eV": 2.77, "atoms_within_3.6_Å_of_the_guest_xyz": "O -1.67 1.28 0.87; O -0.26 -2.05 1.05; O -0.93 1.32 -1.74; O 1.76 1.60 -0.03; O 2.15 -1.05 -0.23; O 0.17 -1.42 -1.95; O 1.12 -0.55 2.64; Te 1.53 -2.28 1.99; Te 3.36 0.68 -0.20; Te 2.01 -1.80 -2.17; Te 0.24 2.67 -2.32"}, "highest_top": {"distance_from_the_lowest_site_Å": 3.6, "film's_bonds_changed_since_then": {"broken": {"Te–O": 9}, "made": {"Te–O": 10}}, "neighbours_Å": "O 2.20, O 2.23, O 2.30, O 2.34, O 2.65, O 2.68", "guest's_Bader_charge_e": 1.61, "cell's_moment_μB": 0, "film's_strain_energy_eV": 3.37, "atoms_within_3.6_Å_of_the_guest_xyz": "O -1.75 -1.31 -0.27; O 0.69 1.81 1.10; O 2.25 0.23 -0.40; O 0.49 -0.78 -2.15; O 0.71 -2.55 -0.17; O -2.26 1.24 -0.75; Te 2.29 -1.05 -1.82; O -0.05 -2.01 2.40; Te -1.04 -2.74 -1.33; Te 2.42 2.16 0.59; Te -3.44 -0.10 0.09; O -2.40 1.86 1.72; Te -1.92 3.01 0.13"}, "hops": [{"top_eV": 0.62, "neighbours_at_the_top_Å": "O 2.31, O 2.33, O 2.34, O 2.39, O 2.40, O 2.46", "next_site_eV": 0.19, "neighbours_there_Å": "O 2.29, O 2.32, O 2.33, O 2.43, O 2.50, O 2.67, O 2.96", "guest_moves_Å": 0.2, "film's_largest_move_Å": 3.1, "lesser_sites_passed": 2}, {"top_eV": 0.76, "neighbours_at_the_top_Å": "O 2.31, O 2.35, O 2.40, O 2.42, O 2.75", "next_site_eV": 0.49, "neighbours_there_Å": "O 2.37, O 2.37, O 2.44, O 2.45, O 2.46, O 2.53, O 2.71", "guest_moves_Å": 1.6, "film's_largest_move_Å": 1.5, "lesser_sites_passed": 2}, {"top_eV": 1.84, "neighbours_at_the_top_Å": "O 2.20, O 2.23, O 2.30, O 2.34, O 2.65, O 2.68", "next_site_eV": 1.42, "neighbours_there_Å": "O 2.28, O 2.30, O 2.30, O 2.37, O 2.46, O 2.74, Te 3.02, Te 3.54", "guest_moves_Å": 4.5, "film's_largest_move_Å": 1.9, "lesser_sites_passed": 3}, {"top_eV": 1.67, "neighbours_at_the_top_Å": "O 2.19, O 2.21, O 2.21, O 2.70, O 2.86, Te 3.09, Te 3.48", "next_site_eV": 1.09, "neighbours_there_Å": "O 2.18, O 2.23, O 2.38, O 2.44, O 2.47, O 2.62, O 2.95, Te 3.15", "guest_moves_Å": 3.2, "film's_largest_move_Å": 1.4, "lesser_sites_passed": 1}, {"top_eV": 1.73, "neighbours_at_the_top_Å": "O 2.29, O 2.32, O 2.38, O 2.57, O 2.58, O 2.67, O 2.68, O 2.88", "next_site_eV": 1.47, "neighbours_there_Å": "O 2.21, O 2.22, O 2.31, O 2.39, O 2.49, Te 3.07", "guest_moves_Å": 4.0, "film's_largest_move_Å": 1.7, "lesser_sites_passed": 4}], "film's_bonds_changed_at_the_end": {"broken": {"Te–O": 8}, "made": {"Te–O": 7}}, "lasting_change_in_the_film_eV": -0.78}}}, "run_times": ["further relaxations at one charge, in r²SCAN at the searches' cutoff, in our DFT code, 2 runs (103 atoms): 79 to 102 s each on one H100.", "a stretch of the search for hops, in r²SCAN at the searches' cutoff, in our DFT code, 2 runs (103 atoms): 877 to 1,041 s each on one H100.", "single points in r²SCAN, with the search for lower states, in our DFT code, 8 runs (102 to 103 atoms): 133 to 574 s each on 8 vCPUs (AMD EPYC 9755).", "single points in r²SCAN, then r²SCAN+rVV10, then PBEsol, with the search for lower states, in our DFT code, 5 runs (103 atoms): 101 to 145 s each on 8 vCPUs (AMD EPYC 9755).", "single points in HSE06, then DD-PBE0, with the search for lower states, in our DFT code, 5 runs (103 atoms): 15 to 25 s each on one H100.", "relaxations of the film with the guest taken out, in r²SCAN at the searches' cutoff, in our DFT code, 2 runs (102 atoms): 439 to 679 s each on 4 vCPUs (AMD EPYC 9755)."]}